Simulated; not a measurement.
{"formula": "SrLaAuSe2S", "space_group": "Cmcm", "property": "spin–orbit splittings at the band edges", "method": {"name": "r²SCAN with spin–orbit coupling", "program": "dft", "known_error": "In our tests on 11 semiconductors with no atom heavier than tellurium, r²SCAN's split-off energies were typically 5% under the measured ones (in Carrier and Wei, arXiv:cond-mat/0403409), while its gaps are usually too narrow, and its spin splittings have had only one test against measurement (Sakano et al., arXiv:1205.3005)."}, "notes": ["The bands, and so the gap, were made self-consistent with spin–orbit coupling, with no atom moved.", "The crystal has an inversion, which with time reversal keeps every level twofold, so no band's spins are split.", "The remaining notes are on the crystal's structure and ground state.", "The gap in r²SCAN+rVV10 is typically 20 to 30% too narrow, by our tests."], "structure": {"cell": {"a": 4.209, "b": 13.619, "c": 10.739}, "sites": [["Sr", "4c", 0, 0.2572, 0.25], ["La", "4a", 0, 0, 0], ["Au", "4c", 0, 0.5266, 0.25], ["Se", "8f", 0, 0.3492, 0.5653], ["S", "4c", 0, 0.9156, 0.25]], "relaxed_in": "r²SCAN+rVV10", "starting_structure": "a calculated one from the Open Quantum Materials Database"}, "values": {"r²SCAN_gap_without_the_coupling_eV": 1.61, "r²SCAN_gap_with_the_coupling_eV": 1.57, "valence_top_at": "Γ", "conduction_bottom_at": "Γ", "valence_spin_splitting_meV": 0, "valence_spin_splitting_coefficient_α_eV_Å": 0, "conduction_spin_splitting_meV": 0, "conduction_spin_splitting_coefficient_α_eV_Å": 0}, "ground_state": {"method": "r²SCAN+rVV10", "program": "dft", "energy_above_hull_meV_per_atom": 78, "magnetic_order": "none"}, "notes_on_the_results": {"notes": ["Without the coupling, the valence edge at Γ has three levels within 164 meV. With it, the second pair of levels there lies 64 meV lower than the first, and the third 181 meV lower. The closest fit to one threefold level has a split-off energy of 62 meV, with the reverse of the coupling's sign in p orbitals. That doesn't count as a value, since unrelated levels can fit an energy so far under their spread by chance.", "Without the coupling, the conduction edge isn't a threefold level that lies clear of the other bands, so it gets no split-off energy."]}, "run_times": {"this_property": ["r²SCAN single point, 2 runs (12 atoms): 16 s (48 k-points) and 19 s (144 k-points) on 4 vCPUs (AMD EPYC).", "r²SCAN single point with band energies, 2 runs (12 atoms, 48 k-points): 15 s (bands at 4 k-points) and 30 s (bands at 52 k-points) on 4 vCPUs (AMD EPYC).", "r²SCAN+SOC single point with band energies (12 atoms, 48 k-points, with a search for the band edges over many further k-points): 24 s on 16 vCPUs (AMD EPYC).", "Together these used 12 vCPU-minutes."]}}